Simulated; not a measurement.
{"formula": "AgCdInSe3", "space_group": "Cm", "property": "band gap under pressure", "method": {"name": "r²SCAN+rVV10, from cells of slightly less and more volume with the shape and atoms relaxed, at 0 K", "program": "dft", "known_error": "In our tests of r²SCAN on nine mostly stiff crystals without moments, the gap's dE/d ln V was on average 1.0 eV from the measured one and its dE/dP 7 meV per GPa, though a soft crystal's error per GPa can be many times that."}, "notes": ["The remaining notes are on the crystal's structure and ground state.", "r²SCAN+rVV10 puts Cu's and Ag's filled d levels too high, so such a compound's gap is typically 0.6 to 1.1 eV too narrow, and can close."], "values": {"gap_slope_with_pressure_meV_per_GPa": 28.9, "gap_slope_with_log_volume_eV": -1.55, "least_direct_gap_slope_with_log_volume_eV": -1.42, "hydrostatic_bulk_modulus_GPa": 53.5}, "structure": {"cell": {"a": 14.226, "b": 4.26, "c": 6.13, "beta": 115.66}, "sites": [["Ag", "2a", 0, 0, 0], ["Cd", "2a", 0.3338, 0, 0.3316], ["In", "2a", 0.662, 0, 0.6448], ["Se", "2a", 0.1647, 0, 0.9035], ["Se", "2a", 0.498, 0, 0.2452], ["Se", "2a", 0.8305, 0, 0.5821]], "relaxed_in": "r²SCAN+rVV10", "starting_structure": "a calculated one, made by putting other elements into a structure from the Materials Project or the Crystallography Open Database and relaxing it with the learned potential PET-OMat"}, "ground_state": {"method": "r²SCAN+rVV10", "program": "dft", "energy_above_hull_meV_per_atom": 14, "band_gap_eV": 0.18, "magnetic_order": "none"}, "notes_on_the_results": {"notes": ["With 1% less and more volume (steps of 0.01 in ln V), and the shape and atoms relaxed, the pressure changes by +0.55 and −0.52 GPa, which is a bulk modulus of 53.5 GPa. Each 1% of volume changes a by 0.31%, b by 0.36% and c by 0.31%, and the angles too.", "The r²SCAN+rVV10 gap changes by +16 meV when squeezed and by −15 meV when stretched, so dE/d ln V is −1.55 eV and dE/dP is 28.9 meV per GPa.", "The least direct gap changes by +15 meV when squeezed and by −14 meV when stretched, so its dE/d ln V is −1.42 eV and its dE/dP is 26.5 meV per GPa."]}, "run_times": {"this_property": ["r²SCAN+rVV10 relaxation in a fixed cell, 7 runs (6 atoms, 243 k-points): from 11 s (1 step) to 97 s (6 steps) on 16 vCPUs, summing to 5.7 min.", "r²SCAN+rVV10 single point with band energies, 3 runs (6 atoms, 135 k-points, bands at 205 k-points): 11 to 18 s each on 16 vCPUs, summing to 47 s.", "Together these used 1.7 vCPU-hours."]}}